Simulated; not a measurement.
{"formula": "Sc3MgC", "space_group": "Pm-3m", "property": "electron–phonon coupling and superconductivity", "method": {"name": "An attempt at harmonic phonons and their coupling to the electrons by linear response in r²SCAN, without spin–orbit coupling, and then at the isotropic Eliashberg equations, with an assumed μ* of 0.13, the conventional value (arXiv:cond-mat/9604124), which we take at the phonons' root mean square energy", "program": "dft", "known_error": "In our tests on 39 superconductors it gave 0.3 to 5.5 times the measured transition temperature, and typically 1.3 times, on 20 its λ was typically 1.5 times the value inferred from experiment, and a few metals that hardly superconduct, or don't, got transitions of up to 12 K."}, "caution": "Some of these results are doubtful; see the notes after them.", "values": {"electron_phonon_coupling_lambda": null, "superconducting_temperature_K": null}, "structure": {"cell": {"a": 4.608}, "sites": [["Sc", "3c", 0, 0.5, 0.5], ["Mg", "1a", 0, 0, 0], ["C", "1b", 0.5, 0.5, 0.5]], "relaxed_in": "r²SCAN", "starting_structure": "a calculated one, made by putting other elements into a structure from the Materials Project or the Crystallography Open Database and relaxing it with the learned potential PET-OMat"}, "ground_state": {"method": "r²SCAN", "program": "dft", "energy_above_hull_meV_per_atom": 0, "magnetic_order": "ferromagnetic"}, "notes_on_the_results": {"notes": ["No value is given. The ground state has moments, which a run in PBEsol didn't keep, and this calculation is of the crystal without them.", "The run's numbers follow all the same. They may be far off.", "The DFT code relaxed the crystal again in r²SCAN, where its volume is 0.1% larger. Linear response gave its harmonic phonons and their coupling to the electrons, on a mesh that stands for a supercell 14 Å wide. The electrons' smearing of 0.4 eV, with which the phonons were calculated, can hide a weak charge-density wave. For the sums over the Fermi surface, the phonons and their coupling were interpolated onto a much denser mesh.", "Coupling: λ = 0.36, with 1.14 states per eV per atom at r²SCAN's Fermi level. The density of states is averaged over much less than 0.1 eV, and a mean over that range differs from it. The phonons that couple have a logarithmic mean of 22.3 meV and a root mean square of 28.6 meV, so λ⟨ω²⟩ = 297 meV². That product goes inversely as the mass of the atoms that move, so it weighs light atoms most, and compares the strength of scattering only between crystals of like masses. The highest phonon is 60.1 meV.", "Phonons under 22.7 meV give half of λ. By wavevector, the 38% of the zone that couples most strongly gives half. The three lowest of the 15 branches give 41%. By the atoms that move, Sc gives 0.26, Mg gives 0.06 and C gives 0.05.", "Transition: the isotropic Eliashberg equations give 0.18 K with an assumed repulsion of μ* = 0.13 at the phonons' root mean square energy, 0.52 K with 0.10 and none down to 0.1 K with 0.16. McMillan's formula gives 0.21 K, and Allen and Dynes's 0.21 K.", "The anisotropic equations, which let the gap vary over the Fermi surface as it can in a clean crystal, and follow the density of states away from the Fermi level, give 0.18 K. At a quarter of that temperature, the middle 90% of the states at the Fermi level have gaps of 0.024 to 0.030 meV, a spread of 20% of their mean. With a transition under 1 K, that spread is unsure, and isn't among the values.", "The coupling makes the electrons 1 + λ = 1.36 times as heavy, and with that their heat capacity over the temperature is γ = 18.36 mJ/(mol K²) per formula unit. The bands alone give a plasma energy of E = 2.3 eV and a Fermi speed of v = 0.18 × 10⁶ m/s, in the mean over directions. Without defects, the London penetration depth is then ħc√(1 + λ)/E = 102 nm. Mitrović's fit gives a superconducting gap of Δ = 0.0267 meV for the isotropic transition, and so a coherence length of ħv/(πΔ(1 + λ)) = 1050 nm.", "With an eighth of the points on the mesh for the Fermi surface, λ comes out within 1%, and the transition within 0.1 K. The full mesh's density of states is within 3% of the converged one. The phonons' own mesh wasn't refined. The phonons were calculated directly at none of the wavevectors that would double the primitive cell, so an instability there could be missed.", "The Fermi level lies on a narrow peak, where the density of states is 26% above its mean over about 0.2 eV either way. The smeared phonons don't feel that peak, and scattering would wash it out, so λ may be too high. Spin fluctuations are left out, and if they are strong here they would lower the transition, or remove it.", "The remaining notes are on the crystal's structure and ground state.", "DFT often gives a metal weak moments that the real one lacks, so this one's may not be real."]}, "run_times": {"this_property": ["r²SCAN single point, 2 runs (5 atoms): 3 s (5×5×5 k-mesh) and 5 s (11×11×11 k-mesh) on 4 vCPUs (Intel Xeon).", "r²SCAN relaxation (5 atoms, 500 k-points, 4 steps): 5 s on 4 vCPUs (Intel Xeon).", "r²SCAN DFPT electron–phonon coupling with its ground state, Boltzmann resistivity and Eliashberg equations (5 atoms, 9×9×9 k-mesh, 3×3×3 q-mesh, 22×22×22 fine k- and q-mesh): 4.0 min on 16 vCPUs (Intel Xeon).", "Together these used 65 vCPU-minutes."]}}